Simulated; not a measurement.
{"formula": "GdPd2Si2", "space_group": "I4/mmm", "property": "Bader charges", "method": {"name": "r²SCAN, with Bader's analysis of the density", "program": "our DFT code", "known_error": "In our tests on over 100 crystals, our DFT code's and VASP's mean charges of an element differed by 0.01 e in the median, and by about 0.3 e at most, in perchlorates, where our DFT code's match a calculation with all the electrons."}, "notes": ["A Bader charge is not an oxidation state: in a salt it's usually smaller, and in an alloy it also counts how the atoms share the space.", "Our own script averages the atoms' charges, and gives any maximum of the density on a bond between two like atoms of a non-metal or metalloid to those atoms.", "Electrons between the atoms, as in an electride, count as an atom's unless the density has a maximum there.", "The remaining notes are on the crystal's structure and ground state.", "r²SCAN can choose the wrong magnetic order in a metal."], "caution": "The crystal's structure or ground state is in some doubt; see the notes after the results.", "structure": {"cell": {"a": 4.16, "c": 9.922}, "sites": [["Gd", "2a", 0, 0, 0], ["Pd", "4d", 0, 0.5, 0.25], ["Si", "4e", 0, 0, 0.3822]], "relaxed_in": "r²SCAN", "starting_structure": "a calculated one from the Materials Project"}, "values": {"mean_charges_e": {"Gd": 1.65, "Pd": -0.81, "Si": -0.01}, "mean_basin_volumes_Å3": {"Gd": 17.0, "Pd": 18.8, "Si": 15.7}}, "ground_state": {"method": "r²SCAN", "program": "our DFT code", "energy_above_hull_meV_per_atom": 0, "magnetic_order": "antiferromagnetic"}, "notes_on_the_results": {"notes": ["The remaining notes are on the crystal's structure and ground state.", "Learned potentials relaxed some other structures of this formula and put them higher, and DFT didn't calculate them, so one may still be lower."]}, "run_times": {"this_property": ["Our DFT code, r²SCAN single point with Bader charges (10 atoms, 576 k-points, spin-polarised): 68 s on 16 vCPUs (AMD EPYC)."]}}